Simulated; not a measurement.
{"formula": "NaMgAs", "space_group": "P4/nmm", "property": "surface energy and band edges", "of": {"face": "(1 0 0)", "termination": "half a plane of NaMgAs, with NaMgAs at 2.20 Å beneath it as cut"}, "method": {"name": "r²SCAN on a slab, with HSE06 for the band edges that are marked so", "program": "dft", "known_error": "In our tests on ten faces, ionisation energies were on average 0.4 eV off in HSE06 and 0.8 in r²SCAN, and up to 1.1 and 1.7 too low (MgO), and seven faces' affinities 0.3 and 0.4 eV off on average, and up to 0.9 and 1.2; the surface energy is untested."}, "notes": ["The band edges are the crystal's own, and leave out the face's states in the gap.", "The cut leaves half of one plane on each side, and a face that ends in a whole plane can have very different values.", "The cut breaks 12.8 Na–As (3.29 Å) and 6.4 Mg–As (2.68 Å) bonds per nm², for the two new faces together.", "The slab is bare and stoichiometric. A learned potential (PET-OMat) chose its cut and starting positions, from which r²SCAN relaxed it, with its middle held. A reconstruction may have been missed.", "The remaining notes are on the crystal's structure and ground state.", "The gap in r²SCAN is typically 20 to 30% too narrow, by our tests."], "values": {"surface_energy_J_per_m2": 0.68, "ionisation_energy_eV": 4.3, "electron_affinity_eV": 2.61, "ionisation_energy_hse06_eV": 4.47, "electron_affinity_hse06_eV": 2.69, "gap_at_face_eV": 0.98, "filled_surface_states_above_valence_top_eV": 0.54, "empty_surface_states_below_conduction_bottom_eV": 0.18, "tensile_surface_stress_averaged_over_directions_N_per_m": -0.1, "outer_atoms_move_out_from_slab_middle_A": {"Na": -0.21, "Mg": -0.12, "As": -0.11}}, "structure": {"origin_choice": 2, "cell": {"a": 4.393, "c": 7.111}, "sites": [["Na", "2c", 0.25, 0.25, 0.3674], ["Mg", "2a", 0.75, 0.25, 0], ["As", "2c", 0.25, 0.25, 0.7843]], "relaxed_in": "r²SCAN", "starting_structure": "a measured one from the Crystallography Open Database", "slab": {"atoms": 72, "thickness_A": 26.4, "surface_cell": {"a": 4.39, "b": 14.22, "gamma": 90.0}}}, "ground_state": {"method": "r²SCAN", "program": "dft", "energy_above_hull_meV_per_atom": 0, "magnetic_order": "none"}, "notes_on_the_results": {"notes": ["Another cut of this face gives 0.66 J/m²."]}, "run_times": {"this_property": ["The learned potential PET-OMat, first guess at the structure, which DFT may not use (6 atoms): 7 s on 4 vCPUs (AMD EPYC).", "The learned potential PET-OMat, screening and relaxations of candidate slabs, 3 runs (at most 128 atoms): from 28 s (1 face) to 2.4 min (12 faces) on 16 vCPUs (AMD EPYC), summing to 3.7 min.", "r²SCAN relaxation in a fixed cell, 2 runs (16 k-points, cell with vacuum): 12 s (12 atoms, 3 steps) and 21 s (18 atoms, 2 steps) on 4 vCPUs (Intel Xeon).", "r²SCAN relaxation in a fixed cell, 6 runs (cell with vacuum): from 17 s (24 atoms, 8 k-points, 4 steps) to 1.7 min (72 atoms, 8 k-points, 5 steps) on 16 vCPUs (Intel Xeon), summing to 4.4 min.", "r²SCAN single point, 12 runs: from 5 s (6 atoms, 100 k-points) to 30 s (24 atoms, 15 k-points, cell with vacuum) on 4 vCPUs (Intel Xeon), summing to 2.7 min.", "r²SCAN single point, 5 runs (cell with vacuum): from 20 s (36 atoms, 15 k-points) to 2.5 min (72 atoms, 14 k-points) on 16 vCPUs (Intel Xeon), summing to 4.2 min.", "r²SCAN single point with band energies, 4 runs (cell with vacuum): from 11 s (18 atoms, 25 k-points, bands at 23 k-points) to 3.8 min (72 atoms, 14 k-points, bands at 21 k-points) on 16 vCPUs (Intel Xeon), summing to 6.0 min.", "r²SCAN single point with band energies, 2 runs (6 atoms, bands at 1 k-point): 5 s (64 k-points) and 5 s (75 k-points) on 4 vCPUs (Intel Xeon).", "HSE06 single point with band energies (6 atoms, 64 k-points, bands at 1 k-point): 13 s on 16 vCPUs (AMD EPYC).", "HSE06 single point, 4 runs (cell with vacuum): from 12 s (12 atoms, 9 k-points) to 5.3 min (48 atoms, 8 k-points) on 16 vCPUs (Intel Xeon), summing to 7.5 min.", "Together these used 7.2 vCPU-hours.", "These runs were for 4 cuts of its faces together."]}}